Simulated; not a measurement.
{"formula": "Sc5CrRu6", "space_group": "Immm", "property": "Mössbauer parameters", "of": {"nucleus": "99Ru"}, "method": {"name": "r²SCAN", "program": "dft", "known_error": "In our tests its isomer shifts missed 11 measured ones by 0.06 mm/s on average, of a range of 1.9."}, "notes": ["The parameters are for atoms at rest. Velocities are for the γ ray of 89.4 keV. The coupling is eQVzz, for the excited level's tabulated quadrupole moment Q of +231 mb (Stone, IAEA, INDC(NDS)-0833, 2021). A site's number counts its element's sites in the structure's order.", "The hyperfine field rests on the calculated magnetic order, leaves out its orbital and dipolar parts, which can be as large, and isn't given as a value. In our tests on two oxides, with parallel spins, it was 0.9 and 2.9 times the measured one.", "The isomer shift is against Ru metal, from the density at the nucleus by a straight line that is fitted to the measured shifts of 11 sites. Four of those are complex ions, which we calculated in salts of our own choice. We haven't compared this nucleus's calculated couplings with measured ones.", "The gradients are those of the magnetic state, whose order, uneven filling of the orbitals or slight distortion can give a site a gradient or an asymmetry that the structure's symmetry forbids.", "The remaining notes are on the crystal's structure and ground state.", "r²SCAN puts the magnetic metals Cr, Fe and Co too low in energy beside many of their compounds, so one that has been made can seem unstable, most of all where that element is among its competing phases.", "r²SCAN can give a metal moments that are too large, or that the real one lacks, and can choose the wrong order."], "structure": {"cell": {"a": 4.46, "b": 6.316, "c": 13.368}, "sites": [["Sc", "2a", 0, 0, 0], ["Sc", "4i", 0, 0, 0.3351], ["Sc", "4j", 0.5, 0, 0.1667], ["Cr", "2d", 0.5, 0, 0.5], ["Ru", "4h", 0, 0.2384, 0.5], ["Ru", "8l", 0, 0.2562, 0.1609]], "relaxed_in": "r²SCAN", "starting_structure": "a calculated one from the Alexandria database"}, "values": {"sites": {"Ru1": {"isomer_shift_mm_per_s": -0.1, "quadrupole_coupling_mm_per_s": -0.21, "Vzz_1e21_V_per_m2": -2.66, "asymmetry": 0.13, "Vzz_axis": "along a", "contact_hyperfine_field_T": null}, "Ru2": {"isomer_shift_mm_per_s": -0.1, "quadrupole_coupling_mm_per_s": -0.13, "Vzz_1e21_V_per_m2": -1.72, "asymmetry": 0.34, "Vzz_axis": "along its bonds to Cr and Sc", "contact_hyperfine_field_T": null}}, "mean_isomer_shift_mm_per_s": -0.1}, "ground_state": {"method": "r²SCAN", "program": "dft", "energy_above_hull_meV_per_atom": 26, "magnetic_order": "ferromagnetic"}, "notes_on_the_results": {"notes": ["At Ru1 the calculation gives a contact hyperfine field of −3.5 T, counted as positive along the crystal's net spin moment.", "At Ru2, a coarser mesh of k-points changes the quadrupole coupling by 0.01 mm/s.", "At Ru2 the calculation gives a contact hyperfine field of −2.4 T, counted as positive along the crystal's net spin moment.", "By Löwdin's projections, Ru1's d orbitals hold 7.52 electrons, and dxy + dx²−y² − (dxz + dyz)/2 − dz² is +0.11, with z along the axis of Vzz; Ru2's d orbitals hold 7.56 electrons, and dxy + dx²−y² − (dxz + dyz)/2 − dz² is +0.11, with z along the axis of Vzz. These counts move charge from anions to cations, so they compare only between sites with like neighbours, and to about 0.03 electron. A positive imbalance makes Vzz more positive, but uneven p orbitals, which aren't counted, often outweigh it."]}, "run_times": {"this_property": ["r²SCAN single point with electric field gradients, 2 runs (12 atoms, spin-polarised): 32 s (480 k-points) and 89 s (960 k-points) on 16 vCPUs (AMD EPYC).", "r²SCAN single point (12 atoms, 480 k-points, spin-polarised): 55 s on 16 vCPUs (AMD EPYC).", "Together these used 47 vCPU-minutes."]}}